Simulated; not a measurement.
{"series": "Permittivity and gap: rutile TiO₂ with n times 2 In for Ti and 1 Mo for Ti, in the lowest arrangement found, stress-free", "what_changes": "the share", "about": "These values are gathered from the members' own records, and the series may have further members that aren't given here. A pair of members is compared in the methods that have both. The methods disagree on it if two put it in opposite orders, each by more than any stated margin, and it's otherwise too close to tell if one is within that margin. Signs are counted likewise. A percentage is null where the mean size is within the margin. Agreement between methods doesn't show that they're right.", "quantities": [{"quantity": "1000 over the mean static permittivity", "methods_and_checks": [{"for": ["n = 0"], "about": "DFT in VASP at 0 K, in small ordered cells, from structures that the learned potential PET-MAD proposed. Each functional has its own relaxations. A ferroelectric cell's permittivity is that of one frozen domain. So a dopant or strain that makes it more polar can lower it here, and yet raise it at room temperature, by bringing the Curie point nearer. No such permittivity has a check against measurements. Of the checks against measurements that bear on such cells, r²SCAN+rVV10 passed 1 and missed 2, as the members' records say. Undoped rutile TiO₂ is much too soft here. Its permittivity in r²SCAN+rVV10 is about 270 along a and 440 along c, against a measured 90 and 167 at room temperature, and 115 and 251 at 4 K (Samara and Peercy). So it probably turns polar too readily with strain or dopants. In PBEsol even the stress-free crystal distorts, by its vibration at (½, ½, ¼), which the real one doesn't."}, {"for": ["n = 1 in 16 formula units, Ti₁₃In₂MoO₃₂", "n = 1 in 8 formula units, Ti₅In₂MoO₁₆"], "about": "DFT in VASP at 0 K, in small ordered cells, from structures that the learned potential PET-MAD proposed. Each functional has its own relaxations. A ferroelectric cell's permittivity is that of one frozen domain. So a dopant or strain that makes it more polar can lower it here, and yet raise it at room temperature, by bringing the Curie point nearer. No such permittivity has a check against measurements. Of the checks against measurements that bear on such cells, r²SCAN+rVV10 passed 1 and missed 3, as the members' records say. It missed the check of changes with doping and alloying. A doped cell is one arrangement in one shape of cell, either of which can decide the sign of a change. Undoped rutile TiO₂ is much too soft here. Its permittivity in r²SCAN+rVV10 is about 270 along a and 440 along c, against a measured 90 and 167 at room temperature, and 115 and 251 at 4 K (Samara and Peercy). So it probably turns polar too readily with strain or dopants. In PBEsol even the stress-free crystal distorts, by its vibration at (½, ½, ¼), which the real one doesn't."}], "members": [{"member": "n = 0", "note": "Its own record lists a doubt.", "r²SCAN+rVV10": 3.1, "PBEsol": 2.1, "LDA": 4.1}, {"member": "n = 1 in 16 formula units, Ti₁₃In₂MoO₃₂", "note": "As the cell repeats, its added In and Mo atoms form endless rows of sites under 4.7 Å apart. By formal charges, its ions' shifts give a polarisation in µC/cm² of 11.5 in r²SCAN+rVV10, 12.7 in PBEsol and 9.5 in the LDA. Its own record lists a doubt.", "r²SCAN+rVV10": 8.5, "PBEsol": 7.6, "LDA": 8.0}, {"member": "n = 1 in 8 formula units, Ti₅In₂MoO₁₆", "note": "As the cell repeats, its added Mo and In atoms form endless rows of sites under 4.7 Å apart. By formal charges, its ions' shifts give a polarisation in µC/cm² of 16.8 in r²SCAN+rVV10, 16.8 in PBEsol and 16.3 in the LDA. Its own record lists a doubt.", "r²SCAN+rVV10": 18.0, "PBEsol": 14.1, "LDA": 16.8}], "agreement": {"margin": 0.4, "all methods": {"on_each_member's_sign": {"agree": 3, "disagree": 0}, "on_each_pair's_order": {"agree": 3, "disagree": 0}}, "PBEsol against r²SCAN+rVV10": {"on_each_member's_sign": {"agree": 3, "disagree": 0}, "on_each_pair's_order": {"agree": 3, "disagree": 0}, "mean_difference": -1.93, "mean_absolute_difference_as_percent_of_the_mean_size": 19.6, "mean_absolute_difference_in_changes_between_members_as_percent_of_their_mean_size": 20.1}, "LDA against r²SCAN+rVV10": {"on_each_member's_sign": {"agree": 3, "disagree": 0}, "on_each_pair's_order": {"agree": 3, "disagree": 0}, "mean_difference": -0.233, "mean_absolute_difference_as_percent_of_the_mean_size": 9.1, "mean_absolute_difference_in_changes_between_members_as_percent_of_their_mean_size": 14.8}}}, {"quantity": "the permittivity between fields of ±1 MV/cm along the most polarisable axis", "methods_and_checks": [{"for": ["n = 0"], "about": "DFT in VASP at 0 K, in small ordered cells, from structures that the learned potential PET-MAD proposed. Each functional has its own relaxations. Of the checks against measurements that bear on such cells, r²SCAN+rVV10 passed none and missed 1, as the members' records say."}, {"for": ["n = 1 in 16 formula units, Ti₁₃In₂MoO₃₂", "n = 1 in 8 formula units, Ti₅In₂MoO₁₆"], "about": "DFT in VASP at 0 K, in small ordered cells, from structures that the learned potential PET-MAD proposed. Each functional has its own relaxations. Of the checks against measurements that bear on such cells, r²SCAN+rVV10 passed none and missed 1, as the members' records say. A doped cell is one arrangement in one shape of cell, either of which can decide the sign of a change."}], "members": [{"member": "n = 0", "note": "Its own record lists a doubt.", "r²SCAN+rVV10": 304.0, "PBEsol": 415.0, "LDA": 272.0}, {"member": "n = 1 in 16 formula units, Ti₁₃In₂MoO₃₂", "note": "As the cell repeats, its added In and Mo atoms form endless rows of sites under 4.7 Å apart. Its own record lists a doubt.", "r²SCAN+rVV10": 170.0, "PBEsol": 195.0, "LDA": 189.0}, {"member": "n = 1 in 8 formula units, Ti₅In₂MoO₁₆", "note": "As the cell repeats, its added Mo and In atoms form endless rows of sites under 4.7 Å apart. Its own record lists a doubt.", "r²SCAN+rVV10": 57.1, "PBEsol": 68.8, "LDA": 57.9}], "agreement": {"margin": 8.2, "all methods": {"on_each_member's_sign": {"agree": 3, "disagree": 0}, "on_each_pair's_order": {"agree": 3, "disagree": 0}}, "PBEsol against r²SCAN+rVV10": {"on_each_member's_sign": {"agree": 3, "disagree": 0}, "on_each_pair's_order": {"agree": 3, "disagree": 0}, "mean_difference": 49.2, "mean_absolute_difference_as_percent_of_the_mean_size": 27.8, "mean_absolute_difference_in_changes_between_members_as_percent_of_their_mean_size": 40.2}, "LDA against r²SCAN+rVV10": {"on_each_member's_sign": {"agree": 3, "disagree": 0}, "on_each_pair's_order": {"agree": 3, "disagree": 0}, "mean_difference": -4.07, "mean_absolute_difference_as_percent_of_the_mean_size": 9.8, "mean_absolute_difference_in_changes_between_members_as_percent_of_their_mean_size": 20.7}}}, {"quantity": "the gap, in eV", "methods_and_checks": [{"for": ["n = 0"], "about": "DFT in VASP at 0 K, in small ordered cells, from structures that the learned potential PET-MAD proposed. Each functional has its own relaxations, but for the hybrids and any G₀W₀, which are on the r²SCAN+rVV10 structures. Of the checks against measurements that bear on such cells, HSE06 passed 1 and missed none, as the members' records say."}, {"for": ["n = 1 in 16 formula units, Ti₁₃In₂MoO₃₂", "n = 1 in 8 formula units, Ti₅In₂MoO₁₆"], "about": "DFT in VASP at 0 K, in small ordered cells, from structures that the learned potential PET-MAD proposed. Each functional has its own relaxations, but for the hybrids and any G₀W₀, which are on the r²SCAN+rVV10 structures. Of the checks against measurements that bear on such cells, HSE06 passed 1 and missed none, as the members' records say. A doped cell is one arrangement in one shape of cell, either of which can decide the sign of a change."}], "members": [{"member": "n = 0", "note": "Its own record lists a doubt.", "r²SCAN+rVV10": 2.21, "PBEsol": 1.87, "LDA": 1.84, "HSE06": 3.4, "dielectric-dependent hybrid": 3.0, "G₀W₀": 3.56}, {"member": "n = 1 in 16 formula units, Ti₁₃In₂MoO₃₂", "note": "As the cell repeats, its added In and Mo atoms form endless rows of sites under 4.7 Å apart. Its own record lists a doubt.", "r²SCAN+rVV10": 2.07, "PBEsol": 1.79, "LDA": 1.64, "HSE06": 3.11, "dielectric-dependent hybrid": 2.95}, {"member": "n = 1 in 8 formula units, Ti₅In₂MoO₁₆", "note": "As the cell repeats, its added Mo and In atoms form endless rows of sites under 4.7 Å apart. Its own record lists a doubt.", "r²SCAN+rVV10": 2.42, "PBEsol": 2.1, "LDA": 1.99, "HSE06": 3.51, "dielectric-dependent hybrid": 3.51}], "agreement": {"margin": 0.02, "all methods": {"on_each_member's_sign": {"agree": 3, "disagree": 0}, "on_each_pair's_order": {"agree": 3, "disagree": 0}}, "PBEsol against r²SCAN+rVV10": {"on_each_member's_sign": {"agree": 3, "disagree": 0}, "on_each_pair's_order": {"agree": 3, "disagree": 0}, "mean_difference": -0.313, "mean_absolute_difference_as_percent_of_the_mean_size": 14.0, "mean_absolute_difference_in_changes_between_members_as_percent_of_their_mean_size": 17.1}, "LDA against r²SCAN+rVV10": {"on_each_member's_sign": {"agree": 3, "disagree": 0}, "on_each_pair's_order": {"agree": 3, "disagree": 0}, "mean_difference": -0.41, "mean_absolute_difference_as_percent_of_the_mean_size": 18.4, "mean_absolute_difference_in_changes_between_members_as_percent_of_their_mean_size": 17.1}, "HSE06 against r²SCAN+rVV10": {"on_each_member's_sign": {"agree": 3, "disagree": 0}, "on_each_pair's_order": {"agree": 3, "disagree": 0}, "mean_difference": 1.11, "mean_absolute_difference_as_percent_of_the_mean_size": 49.6, "mean_absolute_difference_in_changes_between_members_as_percent_of_their_mean_size": 42.9}, "dielectric-dependent hybrid against r²SCAN+rVV10": {"on_each_member's_sign": {"agree": 3, "disagree": 0}, "on_each_pair's_order": {"agree": 3, "disagree": 0}, "mean_difference": 0.92, "mean_absolute_difference_as_percent_of_the_mean_size": 41.2, "mean_absolute_difference_in_changes_between_members_as_percent_of_their_mean_size": 85.7}}}]}